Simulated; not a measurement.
{"formula": "Rb2Sr2(CO3)3", "space_group": "I2_13", "property": "orbital make-up of the electronic states", "method": {"name": "r²SCAN, with Löwdin's projections of the states", "program": "our DFT code", "known_error": "In our tests on 61 crystals, our DFT code and VASP agreed within 0.05 eV on a centre and 1 point on a share nine times in ten, but another choice of orbitals often changes a share by 10 to 60% of itself, and typically moves a centre by 0.1 eV, or by 0.3 for an early metal's d and 0.7 for a metal's p."}, "notes": ["Our DFT code projects the states on free atoms' orbitals, made orthogonal by Löwdin's method, and our own script averages over energy, so counts and shares are approximate.", "A shell's centre is the mean energy of the middle 80% of its filled states, over all its element's atoms, and its marks are the means around their 10% and 90% points. Its count includes its share of the bonds, so a formally empty shell has one too.", "What a shell has below the lowest energy that is counted, as in the 2s bands of N, O and F, is left out, so its count can be short.", "Energies are from the valence-band top, and states are counted down to −12 eV, or −17 for Rb 4p. A shell may have gaps between its marks, so its centre is a mean and needn't be a level. Weight in a distant band can pull a mark far out, and the centre too.", "The shares of the highest filled and the lowest empty state are means over any states that are degenerate with them. Those within 0.3 eV can differ, since a flatter band nearby can outweigh that state.", "The empty d shell of Sr is projected on for the shares, and not for the counts.", "The d shell of Sr is wide enough to take in part of the neighbours' states, so its weight in the filled states can be too high.", "These states are calculated without spin–orbit coupling, which would split Rb 4p.", "The remaining notes are on the crystal's structure and ground state.", "The gap in r²SCAN is typically 20 to 30% too narrow, by our tests."], "caution": "Some of these results are doubtful; see the notes after them.", "structure": {"cell": {"a": 9.836}, "sites": [["Rb", "8a", 0.3106, 0.3106, 0.3106], ["Sr", "8a", 0.0404, 0.0404, 0.0404], ["C", "12b", 0.3413, 0, 0.25], ["O", "12b", 0.4732, 0, 0.25], ["O", "24c", 0.0193, 0.362, 0.2772]], "relaxed_in": "r²SCAN", "starting_structure": "a calculated one from the Materials Project"}, "values": {"filled_shells": {"Rb 4p": {"electrons_per_atom": 6.0, "centre_eV": -9.5, "lower_mark_eV": -9.7, "upper_mark_eV": -8.8}, "C 2p": {"electrons_per_atom": 1.4, "centre_eV": -5.56, "lower_mark_eV": -6.3, "upper_mark_eV": -5.3}, "O 2p": {"electrons_per_atom": 4.9, "centre_eV": -2.74, "lower_mark_eV": -6.5, "upper_mark_eV": -0.4}}, "shares_within_0.3_eV_of_the_valence_band_top_percent": {"O 2p": 95, "Sr 4d": 3, "the rest": 1}, "shares_within_0.3_eV_of_the_conduction_band_bottom_percent": {"C 2p": 19, "Sr 4d": 9, "O 2p": 9, "the rest": 63}, "shares_of_the_highest_filled_state_percent": {"O 2p": 97, "Sr 4d": 2, "the rest": 1}, "shares_of_the_lowest_empty_state_percent": {"Sr 4d": 1, "the rest": 99}}, "ground_state": {"method": "r²SCAN", "program": "our DFT code", "energy_above_hull_meV_per_atom": 1, "magnetic_order": "none"}, "notes_on_the_results": {"notes": ["The highest energy at which Rb 4p holds most of the states is −9.26 eV, and the next band begins 1.40 eV above that.", "The rest of the states lies in shells that aren't named, such as most elements' outer s, or in no orbital, as between the atoms. At the conduction-band bottom it is so large that the named shells are a poor description. Most metals' empty p shells aren't projected on, so their neighbours' counts and shares take in part of that weight."]}, "run_times": {"this_property": ["Our DFT code, r²SCAN single point with density of states, 2 runs (32 atoms, 4×4×4 k-mesh, 8×8×8 k-mesh for the density of states): 43 to 50 s each on 16 vCPUs (AMD EPYC).", "Of these, the runs added for the analysis of the shells (methods run: r²SCAN) used 13 vCPU-minutes.", "Of these, the runs added for the analysis of the band edges (methods run: r²SCAN) used 11 vCPU-minutes.", "A calculation may also rest on runs that weren't added for it."]}}